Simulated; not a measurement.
{"formula": "Y2CoZn16", "space_group": "R3m", "property": "Bader charges", "method": {"name": "r²SCAN, with Bader's analysis of the density", "program": "our DFT code", "known_error": "In our tests on over 100 crystals, our DFT code's and VASP's mean charges of an element differed by 0.01 e in the median, and by about 0.3 e at most, in perchlorates, where our DFT code's match a calculation with all the electrons."}, "notes": ["Sites are numbered by element in the order of the structure's list, and are given only where an element's atoms differ by 0.05 e or more.", "A Bader charge is not an oxidation state: in a salt it's usually smaller, and in an alloy it also counts how the atoms share the space.", "Our own script averages the atoms' charges, and gives any maximum of the density on a bond between two like atoms of a non-metal or metalloid to those atoms.", "Electrons between the atoms, as in an electride, count as an atom's unless the density has a maximum there.", "The remaining notes are on the crystal's structure and ground state.", "r²SCAN puts the magnetic metals Cr, Fe and Co too low in energy beside many of their compounds, so one that has been made can seem unstable, most of all where that element is among its competing phases.", "r²SCAN can give a metal moments that are too large, or that the real one lacks, and can choose the wrong order."], "values": {"mean_charges_e": {"Y": 1.63, "Co": -0.16, "Zn": -0.19}, "charges_of_unlike_sites_e": {"Zn1": -0.12, "Zn2": -0.15, "Zn3": -0.23, "Zn4": -0.24, "Zn5": -0.19}, "mean_basin_volumes_Å3": {"Y": 16.3, "Co": 14.5, "Zn": 15.2}}, "structure": {"cell": {"a": 8.831, "c": 12.926}, "sites": [["Y", "3a", 0, 0, 0], ["Y", "3a", 0, 0, 0.3318], ["Co", "3a", 0, 0, 0.5668], ["Zn", "3a", 0, 0, 0.7625], ["Zn", "9b", 0.1613, 0.8387, 0.4959], ["Zn", "9b", 0.1641, 0.8359, 0.1484], ["Zn", "9b", 0.171, 0.829, 0.8447], ["Zn", "18c", 0.0428, 0.3759, 0.329]], "relaxed_in": "r²SCAN", "starting_structure": "a calculated one from the Alexandria database"}, "ground_state": {"method": "r²SCAN", "program": "our DFT code", "energy_above_hull_meV_per_atom": 26, "magnetic_order": "antiferromagnetic"}, "run_times": {"this_property": ["Our DFT code, r²SCAN single point with Bader charges (38 atoms, 200 k-points, spin-polarised): 81 s on 16 vCPUs (Intel Xeon)."]}}